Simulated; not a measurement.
{"formula": "BaBiTaO6", "space_group": "P-31c", "property": "electric field gradients and quadrupole couplings", "method": {"name": "r²SCAN", "program": "dft", "known_error": "In our tests on 74 crystals, 83 quadrupole couplings of various elements lay typically 10% from the measured ones, and within 25% four times in five, though small ones can be far off."}, "notes": ["The gradients are for atoms at rest. Vzz is the tensor's principal value of largest size. A coupling is the size of eQVzz/h, for the isotope's tabulated quadrupole moment Q (Stone, IAEA, INDC(NDS)-0833, 2021, and for Bi arXiv:2503.19488). The gradients are calculated with harder PAW data than usual, which can change the gradients at elements other than Bi by about a tenth.", "Spin–orbit coupling is left out, which can move the gradients at and beside Bi and Ta. In our tests it moved some heavy elements' by next to nothing, and Bi's in Bi₂Se₃ by over half.", "The remaining notes are on the crystal's structure and ground state.", "The gap in r²SCAN is typically 20 to 30% too narrow, by our tests."], "structure": {"cell": {"a": 5.516, "c": 11.36}, "sites": [["Ba", "2b", 0, 0, 0], ["Bi", "2c", "1/3", "2/3", 0.25], ["Ta", "2d", "2/3", "1/3", 0.25], ["O", "12i", 0.0144, 0.3977, 0.6493]], "relaxed_in": "r²SCAN", "starting_structure": "a calculated one from the Alexandria database"}, "values": {"sites": {"Ba": {"Vzz_1e21_V_per_m2": -3.26, "asymmetry": 0.0, "isotope": "137Ba", "quadrupole_coupling_size_MHz": 18.6, "highest_NQR_line_MHz": 9.29}, "Bi": {"Vzz_1e21_V_per_m2": 4.97, "asymmetry": 0.0, "Vzz_axis": "along c", "isotope": "209Bi", "quadrupole_coupling_size_MHz": 50.7, "highest_NQR_line_MHz": 8.45}, "Ta": {"Vzz_1e21_V_per_m2": 1.63, "asymmetry": 0.0, "isotope": "181Ta", "quadrupole_coupling_size_MHz": 125, "highest_NQR_line_MHz": 26.7}, "O": {"Vzz_1e21_V_per_m2": 7.39, "asymmetry": 0.24, "isotope": "17O", "quadrupole_coupling_size_MHz": 4.58, "highest_NQR_line_MHz": 1.36}}}, "ground_state": {"method": "r²SCAN", "program": "dft", "energy_above_hull_meV_per_atom": 50, "magnetic_order": "none"}, "notes_on_the_results": {"notes": ["By Löwdin's projections, Bi's p orbital along the axis of Vzz holds 0.54 electrons, and the two across it 0.55 each on average. These counts move charge from anions to cations, so they compare only between sites with like neighbours, and to about 0.03 electron. In our tests an imbalance of under 0.2 electron followed the gradient poorly."]}, "run_times": {"this_property": ["r²SCAN single point with electric field gradients (18 atoms, 196 k-points, 800 eV cutoff): 34 s on 4 vCPUs (AMD EPYC).", "r²SCAN single point (18 atoms, 196 k-points): 19 s on 4 vCPUs (AMD EPYC).", "Together these used 3.5 vCPU-minutes."]}}